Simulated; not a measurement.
{"formula": "Ti2Mo4Al3C3", "space_group": "C2/c", "property": "relaxed structure and formation energy", "method": {"name": "r²SCAN", "program": "dft", "known_error": "On alloys and other crystals with few anions or none in our tests, it missed measured formation enthalpies by 0.05 eV per atom and volumes by 1.5% on average. Its competing phases and elements may have used any of our builds. Put on one zero, their energies agreed within 0.13 meV per atom in nine of ten, but about one magnetic run in fifty ended in another state."}, "notes": ["A learned potential took the relaxation's first steps, and DFT finished it. No distortion of lower symmetry was looked for, except any that an order of spins or orbitals brings, so the crystal may be unstable against one.", "The hull is built from a list of measured and predicted phases of these elements, in the same method. Most of those were relaxed by a learned potential and then loosely by DFT, which in a few left the potential's cell as it was.", "In our tests the cohesive energies of 22 transition metals missed by 0.4 eV per atom on average, and a compound carries its elements' errors in proportion.", "The states at the Fermi level are averaged over about 0.1 eV.", "A label such as Mo1 counts that element's sites, in the structure's order.", "The formation energy is relative to ω-Ti (lower in r²SCAN than its usual form), bcc Mo, fcc Al and graphite.", "Our list of phases has no other structure of this formula, so none was compared."], "structure": {"cell": {"a": 9.036, "b": 5.227, "c": 13.847, "beta": 102.55}, "sites": [["Ti", "8f", 0.0539, 0.0841, 0.9095], ["Mo", "8f", 0.1118, 0.4174, 0.0862], ["Mo", "8f", 0.2211, 0.4164, 0.4138], ["Al", "4e", 0, 0.5671, 0.25], ["Al", "8f", 0.1749, 0.0915, 0.2499], ["C", "4c", 0.25, 0.25, 0], ["C", "8f", 0.0819, 0.2451, 0.5]], "relaxed_in": "r²SCAN", "before_relaxation": {"source": "a calculated one from the Open Quantum Materials Database", "space_group": "C2/c", "cell": {"a": 9.101, "b": 5.264, "c": 13.841, "beta": 102.7}, "sites": [["Ti", "8f", 0.0537, 0.0842, 0.9095], ["Mo", "8f", 0.1122, 0.4173, 0.0864], ["Mo", "8f", 0.221, 0.4165, 0.4136], ["Al", "4e", 0, 0.5699, 0.25], ["Al", "8f", 0.173, 0.0895, 0.2498], ["C", "4c", 0.25, 0.25, 0], ["C", "8f", 0.0821, 0.2461, 0.5]]}}, "values": {"formation_energy_eV_per_atom": -0.44, "energy_above_hull_meV_per_atom": 100, "cohesive_energy_eV_per_atom": 5.9, "band_gap_eV": 0.0, "states_at_fermi_level_per_eV_per_atom": 0.43, "unenhanced_sommerfeld_coefficient_mJ_per_K2_per_mol_of_atoms": 1.01, "density_g_per_cm3": 6.21, "volume_Å3_per_atom": 13.3, "magnetic_order": "none", "dimensions_of_bonding": 3, "is_polar": false, "nearest_neighbours_Å": {"Mo–C": 2.09, "Ti–C": 2.11, "Mo–Al": 2.79}, "neighbours": {"Ti": "3 C (2 at 2.11 and 1 at 2.12 Å), 3 Al (2 at 2.82 and 1 at 2.83 Å), 8 Mo at 2.95 to 3.03 Å and 1 Ti at 3.01 Å", "Mo1 and Mo2": "3 C at 2.09 to 2.11 Å, 3 Al at 2.79 Å, 5 Mo at 2.90 to 3.02 Å and 4 Ti at 2.95 to 3.03 Å", "Al1 and Al2": "4 Mo at 2.79 Å, 2 Ti at 2.82 to 2.83 Å and 6 Al at 2.94 to 3.16 Å [anticuboctahedron]", "C1 and C2": "4 Mo at 2.09 to 2.11 Å and 2 Ti at 2.11 to 2.12 Å [CMo₄Ti₂ octahedron]"}, "lowest_mixture_of_other_formulas": [{"formula": "Ti2Mo2AlC3", "space_group": "P6_3/mmc", "share_of_atoms": 0.667, "formation_energy_eV_per_atom": -0.651, "structure_is_from": "our own calculations"}, {"formula": "Mo3Al8", "space_group": "C2/m", "share_of_atoms": 0.175, "formation_energy_eV_per_atom": -0.372, "structure_is_from": "the Materials Project"}, {"formula": "Mo3Al", "space_group": "Pm-3n", "share_of_atoms": 0.159, "formation_energy_eV_per_atom": -0.257, "structure_is_from": "the Materials Project"}], "energy_above_that_mixture_meV_per_atom": 100}, "notes_on_the_results": {"notes": ["Through its 3 C, Ti shares edges with 1 Ti and 2 Mo, and corners with 1 Ti (Ti–C–Ti 180°) and 8 Mo. Through its 3 C, each Mo shares edges with 1 Ti and 2 Mo, and corners with 4 Ti and 5 Mo (Mo–C–Mo 91 to 180°). That count leaves out Al.", "No lower state came from starting with parallel or opposed spins."]}, "run_times": {"relaxation_and_ground_state": ["The learned potential PET-MAD, first guess at the structure, which DFT may not use (24 atoms): 14 s on 4 vCPUs (AMD EPYC).", "r²SCAN single point, 12 runs: from 5 s (24 atoms, 96 k-points, light settings) to 22 s (48 atoms, 48 k-points, spin-polarised, light settings) on 16 vCPUs (AMD EPYC), summing to 2.5 min.", "r²SCAN relaxation (24 atoms, 120 k-points, 6 steps): 20 s on 16 vCPUs (AMD EPYC).", "r²SCAN single point with band energies (24 atoms, 192 k-points, bands at 215 k-points): 20 s on 16 vCPUs (AMD EPYC).", "Together these used 52 vCPU-minutes."]}}